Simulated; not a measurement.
{"formula": "FePt2Al4", "space_group": "R-3m", "property": "magnetic moments under pressure", "method": {"name": "r²SCAN, from cells of slightly less and more volume with the shape and atoms relaxed, at 0 K", "program": "dft", "known_error": "In our tests of r²SCAN on three strongly magnetic metals, the net moment's fall with pressure was within 12% of the measured one in two of them, but three times too small in YFe₂, and in 29 crystals whose d ln m/d ln V was 1 or more, another meta-GGA found no magnetic order in half, and typically differed by a factor of two in the rest."}, "notes": ["The values leave out spin–orbit coupling.", "The remaining notes are on the crystal's structure and ground state.", "r²SCAN puts the magnetic metals Cr, Fe and Co too low in energy beside many of their compounds, so one that has been made can seem unstable, most of all where that element is among its competing phases.", "A non-collinear magnetic order, of which none was calculated, may be lower.", "r²SCAN can give a metal moments that are too large, or that the real one lacks, and can choose the wrong order."], "caution": "The crystal's structure or ground state is in some doubt; see the notes after the results.", "structure": {"cell": {"a": 4.213, "c": 20.427}, "sites": [["Fe", "3a", 0, 0, 0], ["Pt", "6c", 0, 0, 0.252], ["Al", "6c", 0, 0, 0.1284], ["Al", "6c", 0, 0, 0.3795]], "relaxed_in": "r²SCAN", "starting_structure": "a guess, made by putting other elements into another crystal's structure, and relaxing or resizing it with learned potentials"}, "values": {"log_moment_slope_with_log_volume": 1.87, "hydrostatic_bulk_modulus_GPa": 154}, "ground_state": {"method": "r²SCAN", "program": "dft", "energy_above_hull_meV_per_atom": 3, "magnetic_order": "antiferromagnetic"}, "notes_on_the_results": {"notes": ["With 2% less and more volume (steps of 0.02 in ln V), and the shape and atoms relaxed, in the same magnetic order, the pressure changes by +3.22 and −2.95 GPa, which is a bulk modulus of 154 GPa. Each 1% of volume changes a by 0.33% and c by 0.33%.", "The integral of the spin density's size, which is 0.40 μB per atom, changes by −3.85% when squeezed and by +3.62% when stretched, so d ln m/d ln V is 1.87.", "The remaining notes are on the crystal's structure and ground state.", "In its magnetic order, a distortion strains the crystal by up to 2.2% and shifts atoms by up to 0.07 Å, which is averaged out in the structure that is given."]}, "run_times": {"this_property": ["r²SCAN relaxation in a fixed cell, 9 runs (14 atoms, 420 k-points, spin-polarised): from 34 s (2 steps) to 94 s (4 steps) on 16 vCPUs (Intel Xeon), summing to 10 min."]}}